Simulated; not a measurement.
{"formula": "AgTe2Se3", "space_group": "I4/mmm", "property": "plasma frequency and Fermi velocity", "method": {"name": "r²SCAN+rVV10", "program": "The DFT code and BoltzTraP2 26.3.1", "known_error": "In our tests on 28 metals, its plasma frequencies missed the measured ones by 13% in the median and were mostly too high, most of all in the magnets Fe and FeSn, at 1.7 and 2.6 times the measured."}, "notes": ["BoltzTraP2 interpolated the bands from 918 irreducible k-points. The sums over the Fermi surface are at 300 K, without spin–orbit coupling. The plasma frequency is Drude's, unscreened. All electrons are taken to have one mean free path λ, which isn't calculated. Correlations that make electrons heavier are left out."], "values": {"plasma_frequency_eV": 6.06, "rms_fermi_velocity_1e5_m_per_s": 8.44, "resistivity_times_mean_free_path_1e-16_ohm_m2": 14.7, "lowest_plasma_frequency_eV": 2.53, "highest_plasma_frequency_eV": 7.21, "resistivity_times_mean_free_path_along_best_axis_1e-16_ohm_m2": 11.2, "resistivity_times_mean_free_path_along_worst_axis_1e-16_ohm_m2": 38.6}, "structure": {"cell": {"a": 4.089, "c": 18.257}, "sites": [["Ag", "2a", 0, 0, 0], ["Te", "4e", 0, 0, 0.3468], ["Se", "2b", 0, 0, 0.5], ["Se", "4e", 0, 0, 0.1463]], "relaxed_in": "r²SCAN+rVV10", "starting_structure": "a calculated one from the Alexandria database"}, "ground_state": {"method": "r²SCAN+rVV10", "program": "dft", "energy_above_hull_meV_per_atom": 44, "magnetic_order": "none"}, "notes_on_the_results": {"notes": ["The plasma frequency is 7.21 eV in the ab plane and 2.53 along c, with a root mean square of 6.06. On their own k-mesh, these sums have 0.50 states per eV and atom at the Fermi level.", "The resistivity times λ is 11.2 × 10⁻¹⁶ Ω m² in the ab plane and 38.6 along c, with a harmonic mean of 14.7."]}, "run_times": {"this_property": ["r²SCAN+rVV10 single point with band energies (6 atoms, 400 k-points, bands at 60 k-points): 13 s on 4 vCPUs (AMD EPYC).", "r²SCAN+rVV10 single point with band energies, 6 runs (6 atoms, 400 k-points): from 10 s (bands at 335 k-points) to 13 s (bands at 320 k-points) on 16 vCPUs (AMD EPYC), summing to 73 s.", "BoltzTraP2, band interpolation and Boltzmann transport, 4 runs (6 atoms, 6 bands): from 11 s (60 irreducible k-points) to 15 s (918 irreducible k-points) on 4 vCPUs (AMD EPYC), summing to 51 s.", "Together these used 24 vCPU-minutes."]}}